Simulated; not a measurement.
{"formula": "CsTiPS5", "space_group": "P-1", "property": "band gap", "method": {"name": "HSE06, without phonons or spin–orbit coupling, but for the values that name the coupling", "program": "dft", "known_error": "In our tests on 150 semiconductors to which it gave 1 to 4 eV, HSE06 missed the measured gap by 0.3 eV on average, and was up to about 1 eV too narrow in ionic ones."}, "notes": ["Coordinates of k are in the reciprocal axes of the conventional cell."], "values": {"band_gap_eV": 2.11, "gap_type": "indirect", "valence_top_at": "zone-boundary point k = (0, 0.5, −0.5)", "conduction_bottom_at": "zone-boundary point k = (0, 0, 0.5)", "least_direct_gap_eV": 2.26, "least_direct_gap_at": "zone-boundary point k = (0, 0, 0.5)", "band_gap_with_spin_orbit_eV": 2.11}, "structure": {"cell": {"a": 6.758, "b": 7.177, "c": 9.089, "alpha": 104.28, "beta": 99.49, "gamma": 92.64}, "sites": [["Cs", "2i", 0.2368, 0.1782, 0.4969], ["Ti", "2i", 0.0003, 0.778, 0.999], ["P", "2i", 0.212, 0.5944, 0.268], ["S", "2i", 0.0917, 0.452, 0.8332], ["S", "2i", 0.1519, 0.9678, 0.8706], ["S", "2i", 0.2611, 0.673, 0.4963], ["S", "2i", 0.321, 0.3382, 0.1718], ["S", "2i", 0.3229, 0.7992, 0.1716]], "relaxed_in": "r²SCAN+rVV10", "starting_structure": "a calculated one from the Open Quantum Materials Database"}, "ground_state": {"method": "r²SCAN+rVV10", "program": "dft", "energy_above_hull_meV_per_atom": 0, "band_gap_eV": 1.39, "magnetic_order": "none"}, "notes_on_the_results": {"notes": ["Spin–orbit coupling doesn't change the gap in r²SCAN on this structure, and so is taken not to change HSE06's."]}, "run_times": {"this_property": ["HSE06 single point with band energies (16 atoms, 48 k-points, bands at 5 k-points): 30 s on 32 vCPUs (Intel Xeon).", "r²SCAN single point (16 atoms, 24 k-points): 21 s on 4 vCPUs (Intel Xeon).", "r²SCAN single point (16 atoms, 96 k-points): 11 s on 16 vCPUs (AMD EPYC).", "r²SCAN single point with band energies, 2 runs (16 atoms, 24 k-points): 5 s (bands at 44 k-points) and 8 s (bands at 93 k-points) on 16 vCPUs (AMD EPYC).", "r²SCAN+SOC single point with band energies (16 atoms, 24 k-points, with a search for the band edges over many further k-points): 11 s on 16 vCPUs (AMD EPYC).", "Together these used 27 vCPU-minutes.", "Of these, the runs added for a study of the band edges with spin–orbit coupling (methods run: r²SCAN, r²SCAN+SOC) used 11 vCPU-minutes.", "A calculation may also rest on runs that weren't added for it."]}}